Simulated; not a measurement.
{"formula": "NiPt4Ag", "space_group": "P4/mmm", "property": "magnetic moments under pressure", "method": {"name": "r²SCAN, from cells of slightly less and more volume with the shape and atoms relaxed, at 0 K", "program": "dft", "known_error": "In our tests of r²SCAN on three strongly magnetic metals, the net moment's fall with pressure was within 12% of the measured one in two of them, but three times too small in YFe₂, and in 29 crystals whose d ln m/d ln V was 1 or more, another meta-GGA found no magnetic order in half, and typically differed by a factor of two in the rest."}, "notes": ["The values leave out spin–orbit coupling.", "The remaining notes are on the crystal's structure and ground state.", "r²SCAN can give a metal moments that are too large, or that the real one lacks, and can choose the wrong order."], "values": {"log_moment_slope_with_log_volume": 0.37, "hydrostatic_bulk_modulus_GPa": 217}, "structure": {"cell": {"a": 2.753, "c": 11.761}, "sites": [["Ni", "1a", 0, 0, 0], ["Pt", "2g", 0, 0, 0.319], ["Pt", "2h", 0.5, 0.5, 0.1465], ["Ag", "1d", 0.5, 0.5, 0.5]], "relaxed_in": "r²SCAN", "starting_structure": "a calculated one from the Alexandria database"}, "ground_state": {"method": "r²SCAN", "program": "dft", "energy_above_hull_meV_per_atom": 33, "magnetic_order": "ferromagnetic"}, "notes_on_the_results": {"notes": ["With 2% less and more volume (steps of 0.02 in ln V), and the shape and atoms relaxed, in the same magnetic order, the pressure changes by +4.58 and −4.09 GPa, which is a bulk modulus of 217 GPa. Each 1% of volume changes a by 0.28% and c by 0.44%.", "The integral of the spin density's size, which is 0.36 μB per atom, changes by −0.77% when squeezed and by +0.70% when stretched, so d ln m/d ln V is 0.37. The net moment changes by −0.008 and +0.008 μB per formula unit."]}, "run_times": {"this_property": ["r²SCAN relaxation in a fixed cell, 7 runs (6 atoms, 972 k-points, spin-polarised): from 9 s (2 steps) to 17 s (4 steps) on 16 vCPUs, summing to 91 s."]}}